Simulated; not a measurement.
{"formula": "V3Ga", "space_group": "Pm-3n", "property": "plasma frequency and Fermi velocity", "method": {"name": "r²SCAN", "program": "The DFT code and BoltzTraP2 26.3.1", "known_error": "In our tests on 28 metals, its plasma frequencies missed the measured ones by 13% in the median and were mostly too high, most of all in the magnets Fe and FeSn, at 1.7 and 2.6 times the measured."}, "notes": ["BoltzTraP2 interpolated the bands from 512 irreducible k-points. The sums over the Fermi surface are at 300 K, without spin–orbit coupling, averaged over magnetic domains. The plasma frequency is Drude's, unscreened. All electrons are taken to have one mean free path λ, which isn't calculated. Correlations that make electrons heavier are left out.", "These are the figures of the magnetic order that is given, and can change much with that order.", "The remaining notes are on the crystal's structure and ground state.", "A real form can lie above another if it is made at high pressure or temperature. DFT can also misrank two forms, as r²SCAN puts rutile above anatase, and hcp Co above bcc.", "r²SCAN can give a metal moments that are too large, or that the real one lacks, and can choose the wrong order."], "caution": "The crystal's structure or ground state is in some doubt; see the notes after the results.", "structure": {"cell": {"a": 4.815}, "sites": [["V", "6c", 0.25, 0, 0.5], ["Ga", "2a", 0, 0, 0]], "relaxed_in": "r²SCAN", "starting_structure": "a calculated one from the Materials Project"}, "values": {"plasma_frequency_eV": 2.31, "rms_fermi_velocity_1e5_m_per_s": 1.86, "resistivity_times_mean_free_path_1e-16_ohm_m2": 18.8}, "ground_state": {"method": "r²SCAN", "program": "dft", "energy_above_hull_meV_per_atom": 29, "magnetic_order": "antiferromagnetic"}, "notes_on_the_results": {"notes": ["The remaining notes are on the crystal's structure and ground state.", "The crystal lies 29 meV per atom above another structure of this formula, one from our own calculations in space group Fm-3m.", "In its magnetic order, a distortion strains the crystal by up to 0.8% and shifts atoms by up to 0.05 Å, which is averaged out in the structure that is given."]}, "run_times": {"this_property": ["r²SCAN single point with band energies, 5 runs (8 atoms, 864 k-points, spin-polarised): from 38 s (bands at 512 k-points) to 1.7 min (bands at 88 k-points) on 16 vCPUs, summing to 5.0 min.", "BoltzTraP2, band interpolation and Boltzmann transport, 3 runs (8 atoms, 14 bands): from 6 s (213 irreducible k-points) to 8 s (512 irreducible k-points) on 4 vCPUs (AMD EPYC), summing to 21 s.", "Together these used 81 vCPU-minutes."]}}